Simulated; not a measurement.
{"formula": "Ba2GaRuO6", "space_group": "Fm-3m", "property": "electric field gradients and quadrupole couplings", "method": {"name": "r²SCAN", "program": "dft", "known_error": "In our tests on 74 crystals, none a known magnet or with a U, 83 quadrupole couplings lay typically 10% from the measured ones, but small ones can be far off, and in four salts with nearly degenerate d orbitals Fe's Mössbauer splittings were mostly 1.6 to 3 times too large."}, "notes": ["The gradients are for atoms at rest. Vzz is the tensor's principal value of largest size. A coupling is the size of eQVzz/h, for the isotope's tabulated quadrupole moment Q (Stone, IAEA, INDC(NDS)-0833, 2021).", "The gradients are those of the magnetic state, whose order, uneven filling of the orbitals or slight distortion can give a site a gradient or an asymmetry that the structure's symmetry forbids. Where it makes a site's atoms differ, the largest is given. An NQR line leaves out the hyperfine field of that order, which would split it.", "The remaining notes are on the crystal's structure and ground state.", "r²SCAN can choose the wrong magnetic order, or give one to a crystal that really has none."], "caution": "The crystal's structure or ground state is in some doubt; see the notes after the results.", "structure": {"cell": {"a": 7.984}, "sites": [["Ba", "8c", 0.25, 0.25, 0.25], ["Ga", "4a", 0, 0, 0], ["Ru", "4b", 0.5, 0.5, 0.5], ["O", "24e", 0.2524, 0, 0]], "relaxed_in": "r²SCAN", "starting_structure": "a calculated one from the Alexandria database"}, "values": {"sites": {"Ba": {"Vzz_1e21_V_per_m2": 0.25, "asymmetry": 0.0, "isotope": "137Ba", "quadrupole_coupling_size_MHz": 1.45, "highest_NQR_line_MHz": 0.727}, "Ga": {"Vzz_1e21_V_per_m2": -0.013, "asymmetry": 0.0, "isotope": "69Ga", "quadrupole_coupling_size_MHz": 0.053, "highest_NQR_line_MHz": 0.027}, "Ru": {"Vzz_1e21_V_per_m2": -0.039, "asymmetry": 0.0, "isotope": "101Ru", "quadrupole_coupling_size_MHz": 0.431, "highest_NQR_line_MHz": 0.129}, "O": {"Vzz_1e21_V_per_m2": 10.9, "asymmetry": 0.01, "Vzz_axis": "along ⟨100⟩ (along its bonds to Ga and Ru)", "isotope": "17O", "quadrupole_coupling_size_MHz": 6.72, "highest_NQR_line_MHz": 2.02}}}, "ground_state": {"method": "r²SCAN", "program": "dft", "energy_above_hull_meV_per_atom": 8, "magnetic_order": "antiferromagnetic"}, "notes_on_the_results": {"notes": ["Among the atoms of O, Vzz lies along 3 different directions.", "By Löwdin's projections, O's p orbital along the axis of Vzz holds 1.49 electrons, and the two across it 1.72 each on average. These counts move charge from anions to cations, so they compare only between sites with like neighbours, and to about 0.03 electron. In our tests such counts followed large changes of a gradient, but not always those of about 10%.", "The remaining notes are on the crystal's structure and ground state.", "Without a U, the gap in r²SCAN of a compound with moments on an open d shell can be several times too narrow.", "The ground state leaves out spin–orbit coupling, which is strong on Ru, and can change or remove the moments, and with them the order and any gap."]}, "run_times": {"this_property": ["r²SCAN single point with electric field gradients (20 atoms, 150 k-points, spin-polarised): 15 s on 16 vCPUs (AMD EPYC).", "r²SCAN single point (20 atoms, 150 k-points, spin-polarised): 20 s on 16 vCPUs (AMD EPYC).", "Together these used 9.3 vCPU-minutes."]}}